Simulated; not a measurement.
{"formula": "Ce3PbSn6", "space_group": "Cmmm", "property": "electric field gradients and quadrupole couplings", "method": {"name": "r²SCAN", "program": "dft", "known_error": "In our tests on 74 crystals, none a known magnet or with a U, 83 quadrupole couplings lay typically 10% from the measured ones, but small ones can be far off, and in four salts with nearly degenerate d orbitals Fe's Mössbauer splittings were mostly 1.6 to 3 times too large."}, "notes": ["The gradients are for atoms at rest. Vzz is the tensor's principal value of largest size. A site's number counts its element's sites in the structure's order.", "Spin–orbit coupling is left out, which can move the gradients at and beside Ce, Pb and Sn. In our tests it moved some heavy elements' by next to nothing, and Bi's in Bi₂Se₃ by over half.", "We haven't compared a gradient at Pb with measurement, so the known error doesn't cover it.", "The gradients are those of the magnetic state, whose order, uneven filling of the orbitals or slight distortion can give a site a gradient or an asymmetry that the structure's symmetry forbids. Where it makes a site's atoms differ, the largest is given.", "The remaining notes are on the crystal's structure and ground state.", "r²SCAN leaves the 4f electron of trivalent Ce at the Fermi level, which can make an insulator a metal. A partly filled 4f shell has several states in r²SCAN, and a calculation can end in one that is up to 0.1 eV per atom above the lowest.", "r²SCAN can give a metal moments that are too large, or that the real one lacks, and can choose the wrong order."], "caution": "Some of these results are doubtful; see the notes after them.", "values": {"sites": {"Ce1": {"Vzz_1e21_V_per_m2": null}, "Ce2": {"Vzz_1e21_V_per_m2": null}, "Pb": {"Vzz_1e21_V_per_m2": 46.5, "asymmetry": 0.0, "Vzz_axis": "along b"}, "Sn1": {"Vzz_1e21_V_per_m2": 19.9, "asymmetry": 0.46}, "Sn2": {"Vzz_1e21_V_per_m2": 18.3, "asymmetry": 0.49}, "Sn3": {"Vzz_1e21_V_per_m2": -18.7, "asymmetry": 0.81}}}, "structure": {"cell": {"a": 4.574, "b": 26.148, "c": 4.666}, "sites": [["Ce", "2a", 0, 0, 0], ["Ce", "4i", 0, 0.184, 0], ["Pb", "2c", 0.5, 0, 0.5], ["Sn", "4i", 0, 0.4055, 0], ["Sn", "4j", 0, 0.0955, 0.5], ["Sn", "4j", 0, 0.2877, 0.5]], "relaxed_in": "r²SCAN", "starting_structure": "a calculated one from the Open Quantum Materials Database"}, "ground_state": {"method": "r²SCAN", "program": "dft", "energy_above_hull_meV_per_atom": 5, "magnetic_order": "antiferromagnetic", "kind_of_order_is_decided_in_this_method": false}, "notes_on_the_results": {"notes": ["In 10²¹ V/m², Vzz comes out as +3.16 (asymmetry 0.60) at Ce1 and +2.07 (asymmetry 0.83) at Ce2. That isn't given as a value, since the f shell may be partly filled, and this calculation can't be relied on for which of its orbitals are filled.", "By Löwdin's projections, Pb's p orbital along the axis of Vzz holds 0.66 electrons, and the two across it 0.87 each on average. These counts move charge from anions to cations, so they compare only between sites with like neighbours, and to about 0.03 electron. In our tests such counts followed large changes of a gradient, but not always those of about 10%.", "At Sn1, Sn2 and Sn3, a coarser mesh of k-points may change the gradient by up to a quarter, or by 0.04 × 10²¹ V/m² where it is small.", "Where the asymmetry is near 1, Vzz's sign and axis say little.", "The remaining notes are on the crystal's structure and ground state.", "The magnetic order is undecided, since the lowest states are too close to rank with confidence."]}, "run_times": {"this_property": ["r²SCAN single point with electric field gradients, 2 runs (20 atoms, spin-polarised): 5.6 min (180 k-points) and 13 min (384 k-points) on 16 vCPUs (Intel Xeon).", "r²SCAN single point (20 atoms, 240 k-points, spin-polarised): 5.1 min on 16 vCPUs (Intel Xeon).", "Together these used 6.2 vCPU-hours."]}}